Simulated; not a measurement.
{"formula": "Rb2ZrCl6", "space_group": "Fm-3m", "property": "large polarons", "method": {"name": "r²SCAN+rVV10, by Fröhlich's model and Feynman's solution of it, from the band masses, the Born charges and the vibrations at Γ, with the response to a field in r²SCAN", "program": "dft", "known_error": "In our tests on six simple semiconductors and halides, the electrons' coupling lay within 20% of the value that follows from measurements in five (listed by Devreese, arXiv:cond-mat/0004497) and was half of it in CuCl (whose measured phonon we took from memory), and holes, edges of d or f bands and compounds of Pb, Bi or Po weren't tested."}, "notes": ["Masses are in electron masses, at the polar phonons' energy from each band edge, and α is the Fröhlich coupling. The model leaves out short-range forces, which can trap a carrier whatever its α.", "The remaining notes are on the crystal's structure and ground state.", "The gap of a halide in r²SCAN+rVV10 is typically 25 to 35% too narrow, by our tests."], "caution": "Some of these results are doubtful; see the notes after them.", "structure": {"cell": {"a": 10.053}, "sites": [["Rb", "8c", 0.25, 0.25, 0.25], ["Zr", "4a", 0, 0, 0], ["Cl", "24e", 0.2454, 0, 0]], "relaxed_in": "r²SCAN+rVV10", "starting_structure": "a measured one from the Crystallography Open Database"}, "values": {"electron_frohlich_coupling": 7.96, "electron_polaron_binding_meV": null, "electron_polaron_mass_m_e": null, "hole_frohlich_coupling": 7.27, "hole_polaron_binding_meV": null, "hole_polaron_mass_m_e": null, "mean_longitudinal_polar_phonon_meV": 22}, "ground_state": {"method": "r²SCAN+rVV10", "program": "dft", "energy_above_hull_meV_per_atom": 0, "magnetic_order": "none"}, "notes_on_the_results": {"notes": ["ε∞ is 2.94 and ε₀ is 6.70, and 1/ε∞ − 1/ε₀, as a mean over directions, is 0.191. The longitudinal polar modes that screen most lie between 10 and 44 meV. One mean stands for them only roughly.", "Electrons, at Γ: the conductivity mass is 2.0, and α uses ⟨√m⟩² = 2.5, over 3 bands. Summed over the polar modes, α is 7.96, and with a mean phonon of 22 meV the length √(ħ/2mω) is 8.3 Å. The polaron is bound by 211 meV, and its mass is 130. With the band's anisotropy, the coupling is taken to add to the polaron's mass as α = 8.98 would in a round band. The bands' mixing, which is left out, would make the polaron heavier. By direction and band, the masses run from about 1.2 to 32 or more, so one mass stands for them only roughly. The polaron's binding and mass count as no value, since so strongly coupled a carrier may well trap itself and hop, which a large polaron's model doesn't describe.", "Holes, at Γ: the conductivity mass is 1.8, and α uses ⟨√m⟩² = 2.1, over 3 bands. Summed over the polar modes, α is 7.27, and with a mean phonon of 22 meV the length √(ħ/2mω) is 9.0 Å. The polaron is bound by 187 meV, and its mass is 52. The bands' mixing, which is left out, would make the polaron heavier. By direction and band, the masses run from about 1.0 to 20 or more, so one mass stands for them only roughly. The polaron's binding and mass count as no value, since so strongly coupled a carrier may well trap itself and hop, which a large polaron's model doesn't describe."]}, "run_times": {"this_property": ["r²SCAN+rVV10 finite-difference Γ-point phonons with their ground state (9 atoms, 4×4×4 k-mesh): 15 s on 16 vCPUs (AMD EPYC).", "r²SCAN DFPT permittivity and Born charges with their ground state (9 atoms, 4×4×4 k-mesh, further k-points of its own for the field's response): 18 s on 4 vCPUs (AMD EPYC).", "r²SCAN+rVV10 single point with band energies (9 atoms, 4×4×4 k-mesh, bands at 49 k-points): 11 s on 4 vCPUs (AMD EPYC).", "Together these used 5.9 vCPU-minutes."]}}